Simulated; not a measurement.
{"formula": "BaCuB2O5", "space_group": "C2", "property": "magnetic order and moments", "units": {"net spin moment": "μB per formula unit", "spin moment of Cu": "μB"}, "notes": ["An atom's calculated moment is the spin within a sphere whose radius is about 0.4 of its shortest bond. That isn't what is measured: in an ionic crystal it leaves out part of the ion's spin, a tenth in one test. So no difference from a measured moment is worked out.", "The measured volume is a single paper's, mostly at room temperature, and other papers' can differ from it by 1 or 2%.", "A ground state's magnetic order is among collinear orders.", "A ground state's net spin moment is of the spins alone.", "A ground state's spin moment of Cu is of the spin within an atomic sphere.", "A hybrid's magnetic order is among a few collinear orders from r²SCAN's search.", "The starting structure is a measured one from the Crystallography Open Database, with 9 atoms in the primitive cell.", "The ground states with a U are in r²SCAN+U (U = 3 eV on Cu).", "Each ground state has the lowest of a few collinear magnetic orders, which needn't be the real crystal's.", "A method without structure_from relaxed the crystal itself. Its time sums all of its runs on this crystal, with any search of magnetic orders. A method with structure_from starts from that ground state, whose runs its time leaves out, and so does one with relaxed_again_from, which then relaxes the crystal by its own method. Runs on elements and free atoms, which many crystals share, are mostly left out too. Machines differ, so like runs' times can differ severalfold. K-points are counted before symmetry."], "calculated": {"the local density approximation": [{"method": "LDA", "program": "dft", "qualified_as": {"net spin moment": "in its own antiferromagnetic order"}, "values": {"magnetic order": "antiferromagnetic", "net spin moment": 0.0, "spin moment of Cu": 0.57}, "volume_above_measured_percent": -4.8, "vCPU_hours": 1.3, "longest_run": "LDA single point (18 atoms, 64 k-points, spin-polarised, light settings): 76 s on 4 vCPUs (Intel Xeon)"}], "GGAs": [{"method": "BLYP", "program": "dft", "qualified_as": {"magnetic order": "undecided", "net spin moment": "in its own antiferromagnetic order"}, "values": {"magnetic order": "antiferromagnetic", "net spin moment": 0.0, "spin moment of Cu": 0.59}, "volume_above_measured_percent": 9.2, "vCPU_hours": 1.0, "longest_run": "BLYP single point (9 atoms, 324 k-points, spin-polarised): 75 s on 4 vCPUs (Intel Xeon)"}, {"method": "PBE", "program": "dft", "qualified_as": {"magnetic order": "undecided", "net spin moment": "in its own antiferromagnetic order"}, "values": {"magnetic order": "antiferromagnetic", "net spin moment": 0.0, "spin moment of Cu": 0.59}, "volume_above_measured_percent": 5.0, "vCPU_hours": 1.3, "longest_run": "PBE single point with band energies (18 atoms, 160 k-points, bands at 158 k-points, spin-polarised): 76 s on 16 vCPUs (Intel Xeon)"}, {"method": "PBEsol", "program": "dft", "qualified_as": {"magnetic order": "undecided", "net spin moment": "in its own antiferromagnetic order"}, "values": {"magnetic order": "antiferromagnetic", "net spin moment": 0.0, "spin moment of Cu": 0.59}, "volume_above_measured_percent": -0.4, "vCPU_hours": 1.3, "longest_run": "PBEsol single point with band energies (18 atoms, 160 k-points, bands at 158 k-points, spin-polarised): 88 s on 16 vCPUs (Intel Xeon)"}, {"method": "revPBE", "program": "dft", "qualified_as": {"magnetic order": "undecided", "net spin moment": "in its own antiferromagnetic order"}, "values": {"magnetic order": "antiferromagnetic", "net spin moment": 0.0, "spin moment of Cu": 0.6}, "volume_above_measured_percent": 9.2, "vCPU_hours": 1.1, "longest_run": "revPBE single point (9 atoms, 320 k-points, spin-polarised): 86 s on 4 vCPUs (Intel Xeon)"}, {"method": "RPBE", "program": "dft", "qualified_as": {"magnetic order": "undecided", "net spin moment": "in its own antiferromagnetic order"}, "values": {"magnetic order": "antiferromagnetic", "net spin moment": 0.0, "spin moment of Cu": 0.6}, "volume_above_measured_percent": 10.5, "vCPU_hours": 1.8, "longest_run": "RPBE single point (18 atoms, 80 k-points, spin-polarised, light settings): 93 s on 4 vCPUs (Intel Xeon)"}], "GGAs with dispersion forces": [{"method": "PBE+D3", "program": "dft", "qualified_as": {"magnetic order": "undecided", "net spin moment": "in its own antiferromagnetic order"}, "values": {"magnetic order": "antiferromagnetic", "net spin moment": 0.0, "spin moment of Cu": 0.6}, "volume_above_measured_percent": 1.4, "vCPU_hours": 1.1, "longest_run": "PBE+D3 single point (9 atoms, 320 k-points, spin-polarised): 79 s on 4 vCPUs (Intel Xeon)"}, {"method": "revPBE+D3", "program": "dft", "qualified_as": {"magnetic order": "undecided", "net spin moment": "in its own antiferromagnetic order"}, "values": {"magnetic order": "antiferromagnetic", "net spin moment": 0.0, "spin moment of Cu": 0.6}, "volume_above_measured_percent": 2.0, "vCPU_hours": 1.1, "longest_run": "revPBE+D3 single point (9 atoms, 324 k-points, spin-polarised): 73 s on 4 vCPUs (Intel Xeon)"}], "meta-GGAs": [{"method": "r²SCAN", "program": "dft", "qualified_as": {"magnetic order": "undecided"}, "values": {"magnetic order": "ferromagnetic", "net spin moment": 1.0, "spin moment of Cu": 0.67}, "volume_above_measured_percent": 0.9, "vCPU_hours": 0.98, "longest_run": "r²SCAN single point (18 atoms, 32 k-points, spin-polarised, light settings): 49 s on 4 vCPUs (Intel Xeon)"}, {"method": "r²SCAN+D3", "program": "dft", "qualified_as": {"magnetic order": "undecided"}, "values": {"magnetic order": "ferromagnetic", "net spin moment": 1.0, "spin moment of Cu": 0.67}, "volume_above_measured_percent": -0.7, "vCPU_hours": 1.2, "longest_run": "r²SCAN+D3 single point (18 atoms, 32 k-points, spin-polarised, light settings): 49 s on 4 vCPUs (Intel Xeon)"}, {"method": "r²SCAN+D4", "program": "dft", "qualified_as": {"magnetic order": "undecided"}, "values": {"magnetic order": "ferromagnetic", "net spin moment": 1.0, "spin moment of Cu": 0.67}, "volume_above_measured_percent": -0.1, "vCPU_hours": 1.1, "longest_run": "r²SCAN+D4 single point (18 atoms, 32 k-points, spin-polarised, light settings): 55 s on 4 vCPUs (Intel Xeon)"}, {"method": "r²SCAN+rVV10", "program": "dft", "qualified_as": {"magnetic order": "undecided", "net spin moment": "in its own antiferromagnetic order"}, "values": {"magnetic order": "antiferromagnetic", "net spin moment": 0.0, "spin moment of Cu": 0.67}, "volume_above_measured_percent": -1.3, "vCPU_hours": 1.3, "longest_run": "r²SCAN+rVV10 relaxation (9 atoms, 80 k-points, spin-polarised, 8 steps): 57 s on 16 vCPUs (AMD EPYC)"}], "functionals with a Hubbard U": [{"method": "r²SCAN+U", "program": "dft", "qualified_as": {"magnetic order": "undecided"}, "values": {"magnetic order": "ferromagnetic", "net spin moment": 1.0, "spin moment of Cu": 0.7}, "volume_above_measured_percent": 0.9, "vCPU_hours": 1.4, "longest_run": "r²SCAN+U single point (18 atoms, 32 k-points, spin-polarised, light settings): 51 s on 4 vCPUs (Intel Xeon)"}], "hybrid functionals": [{"method": "B3LYP", "program": "dft", "qualified_as": {"magnetic order": "undecided"}, "values": {"magnetic order": "ferromagnetic", "net spin moment": 1.0, "spin moment of Cu": 0.72}, "volume_above_measured_percent": 5.5, "vCPU_hours": 8.7, "longest_run": "B3LYP relaxation (18 atoms, 24 k-points, spin-polarised, 8 steps): 12 min on 16 vCPUs (AMD EPYC)"}, {"method": "HSE06", "program": "dft", "qualified_as": {"magnetic order": "undecided"}, "values": {"magnetic order": "ferromagnetic", "net spin moment": 1.0, "spin moment of Cu": 0.75}, "volume_above_measured_percent": 2.2, "vCPU_hours": 9.7, "longest_run": "HSE06 relaxation (18 atoms, 24 k-points, spin-polarised, 7 steps): 16 min on 16 vCPUs (AMD EPYC)"}, {"method": "HSE06+D3", "program": "dft", "qualified_as": {"magnetic order": "undecided", "net spin moment": "in its own antiferromagnetic order"}, "values": {"magnetic order": "antiferromagnetic", "net spin moment": 0.0, "spin moment of Cu": 0.75}, "volume_above_measured_percent": -2.0, "vCPU_hours": 9.9, "longest_run": "HSE06+D3 relaxation (18 atoms, 24 k-points, spin-polarised, 7 steps): 13 min on 16 vCPUs (Intel Xeon)"}, {"method": "HSEsol", "program": "dft", "qualified_as": {"magnetic order": "undecided"}, "values": {"magnetic order": "ferromagnetic", "net spin moment": 1.0, "spin moment of Cu": 0.74}, "volume_above_measured_percent": -1.6, "vCPU_hours": 8.3, "longest_run": "HSEsol relaxation (18 atoms, 24 k-points, spin-polarised, 6 steps): 11 min on 16 vCPUs (AMD EPYC)"}, {"method": "PBE0", "program": "dft", "qualified_as": {"magnetic order": "undecided"}, "values": {"magnetic order": "ferromagnetic", "net spin moment": 1.0, "spin moment of Cu": 0.75}, "volume_above_measured_percent": 2.0, "vCPU_hours": 14, "longest_run": "PBE0 relaxation (18 atoms, 24 k-points, spin-polarised, 7 steps): 30 min on 16 vCPUs (Intel Xeon)"}, {"method": "r²SCAN0", "program": "dft", "qualified_as": {"magnetic order": "undecided"}, "values": {"magnetic order": "ferromagnetic", "net spin moment": 1.0, "spin moment of Cu": 0.79}, "volume_above_measured_percent": -0.4, "vCPU_hours": 8.3, "longest_run": "r²SCAN0 relaxation (18 atoms, 24 k-points, spin-polarised, 7 steps): 13 min on 16 vCPUs (AMD EPYC)"}, {"method": "r²SCANh", "program": "dft", "qualified_as": {"magnetic order": "undecided"}, "values": {"magnetic order": "ferromagnetic", "net spin moment": 1.0, "spin moment of Cu": 0.72}, "volume_above_measured_percent": 0.4, "vCPU_hours": 9.5, "longest_run": "r²SCANh relaxation (18 atoms, 24 k-points, spin-polarised, 5 steps): 19 min on 16 vCPUs (Intel Xeon)"}]}}